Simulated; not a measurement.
{"formula": "C11H14O8", "space_group": "P2_1", "property": "Bader charges", "method": {"name": "r²SCAN+rVV10, with Bader's analysis of the density", "program": "our DFT code", "known_error": "In our tests on over 100 crystals, our DFT code's and VASP's mean charges of an element differed by 0.01 e in the median, and by about 0.3 e at most, in perchlorates, where our DFT code's match a calculation with all the electrons."}, "notes": ["Sites are numbered by element in the order of the structure's list, and are given only where an element's atoms differ by 0.05 e or more.", "A Bader charge is not an oxidation state: in a salt it's usually smaller, and in an alloy it also counts how the atoms share the space.", "Our own script averages the atoms' charges, and gives any maximum of the density on a bond between two like atoms of a non-metal or metalloid to those atoms.", "The remaining notes are on the crystal's structure and ground state.", "In a crystal of molecules, the gap in r²SCAN+rVV10 was typically 35 to 45% narrower than by G₀W₀ in our tests."], "values": {"mean_charges_e": {"C": 0.75, "H": 0.07, "O": -1.16}, "charges_of_unlike_sites_e": {"C1": 1.72, "C2": 0.39, "C3": 1.69, "C4": 0.39, "C5": 0.57, "C6": 0.54, "C7": 1.68, "C8": 0.38, "C9": 0.0, "C10": -0.01, "C11": 0.92, "H1": 0.1, "H2": 0.06, "H3": 0.08, "H4": 0.09, "H5": 0.08, "H6": 0.13, "H7": 0.06, "H8": 0.05, "H9": 0.05, "H10": 0.04, "H11": 0.02, "H12": 0.04, "H13": 0.11, "H14": 0.03, "O1": -1.15, "O2": -1.21, "O3": -1.15, "O4": -1.22, "O5": -1.1, "O6": -1.22, "O7": -1.12, "O8": -1.08}, "mean_basin_volumes_Å3": {"C": 6.9, "H": 6.5, "O": 15.7}}, "structure": {"cell": {"a": 7.855, "b": 9.958, "c": 7.934, "beta": 100.14}, "sites": [["C", "2a", 0.0206, 0, 0.1036], ["C", "2a", 0.0403, 0.2703, 0.5152], ["C", "2a", 0.1651, 0.7663, 0.3013], ["C", "2a", 0.2247, 0.3929, 0.0496], ["C", "2a", 0.2163, 0.9905, 0.1491], ["C", "2a", 0.2873, 0.8531, 0.2171], ["C", "2a", 0.2967, 0.0073, 0.9859], ["C", "2a", 0.3396, 0.7847, 0.0627], ["C", "2a", 0.4256, 0.053, 0.5622], ["C", "2a", 0.4081, 0.5945, 0.6782], ["C", "2a", 0.4348, 0.032, 0.3763], ["H", "2a", 0.0235, 0.6948, 0.573], ["H", "2a", 0.0972, 0.3476, 0.4459], ["H", "2a", 0.1369, 0.2233, 0.6127], ["H", "2a", 0.2495, 0.3081, 0.1364], ["H", "2a", 0.2707, 0.4867, 0.1114], ["H", "2a", 0.2366, 0.7215, -0.0044], ["H", "2a", 0.2816, 0.3752, 0.9361], ["H", "2a", 0.3095, 0.0063, 0.5924], ["H", "2a", 0.2906, 0.5509, 0.605], ["H", "2a", 0.4242, 0.1601, 0.5904], ["H", "2a", 0.4077, 0.577, 0.8137], ["H", "2a", 0.407, 0.7026, 0.6547], ["H", "2a", 0.4596, 0.7286, 0.0967], ["H", "2a", 0.4608, 0.5088, 0.3586], ["O", "2a", 0.0382, 0.3992, 1.0001], ["O", "2a", 0.0649, 0.5858, 0.8448], ["O", "2a", 0.0845, 0.8403, 0.4022], ["O", "2a", 0.1473, 0.6466, 0.2792], ["O", "2a", 0.2785, 0.0839, 0.2753], ["O", "2a", 0.2995, 0.1092, 0.9056], ["O", "2a", 0.3698, 0.8924, 0.9478], ["O", "2a", 0.4342, 0.8894, 0.3393]], "relaxed_in": "r²SCAN+rVV10", "starting_structure": "a measured one from the Crystallography Open Database"}, "ground_state": {"method": "r²SCAN+rVV10", "program": "our DFT code", "energy_above_hull_meV_per_atom": 244, "magnetic_order": "none"}, "notes_on_the_results": {"notes": ["The basins leave out 4% of the cell, where the density is under 0.001 electrons per bohr³.", "The remaining notes are on the crystal's structure and ground state.", "Its volume ends 6% smaller than in the measured structure from which it began. The calculation leaves out thermal and zero-point expansion."]}, "run_times": {"this_property": ["Our DFT code, r²SCAN+rVV10 single point with Bader charges (66 atoms, 60 k-points): 68 s on 16 vCPUs (Intel Xeon)."]}}